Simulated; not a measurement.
{"formula": "LaP", "space_group": "Fm-3m", "property": "the gap and the moments in HISS, a hybrid with two range separations", "method": {"name": "a middle-range hybrid, starting from the crystal as relaxed in r²SCAN+rVV10", "program": "dft", "run_in": "HISS", "in_general": "HISS has exact exchange only at middle range (Lucero et al., 2012). Spin–orbit coupling and zero-point motion are left out. Allowing for those, in our tests it usually beat HSE06 in main-group semiconductors above 1.5 eV (tetrahedral ones mostly within 0.3), copper and silver halides, and wide-gap ionic crystals, though there it stays too narrow. Narrower gaps were too wide, and transition-metal oxides' by up to 3 eV. The DFT code gives the levels and the moments, and our own scripts find the band edges among them.", "caveats": ["The authors of HISS fitted its three parameters partly to the band gaps of a small set of solids, and this crystal may have been among them."]}, "notes": ["The DFT code calculated the crystal as relaxed in r²SCAN+rVV10, with no atom moved, in HISS, which has exact exchange only at middle range, on PBE: at most 36%, where two electrons are 0.8 Å apart, and none where they meet or are far apart."], "structure": {"cell": {"a": 6.05}, "sites": [["La", "4a", 0, 0, 0], ["P", "4b", 0.5, 0.5, 0.5]], "relaxed_in": "r²SCAN+rVV10", "starting_structure": "a measured one from the Crystallography Open Database"}, "values": {"band_gap_by_HISS_in_eV": 0.31, "excess_of_the_least_direct_gap_over_the_band_gap_by_HISS_in_eV": 0.42}, "notes_on_the_results": {"notes": ["Band gap (HISS): 0.31 eV, indirect, from Γ to X. The least direct gap is 0.72 eV, at X.", "Band gap (r²SCAN+rVV10): none, or under 0.05 eV, as the valence and conduction bands touch or nearly do. The density of states at the Fermi level, averaged over about 0.1 eV, is under 0.02 per eV per atom."]}, "run_times": {"this_calculation": ["HISS single point with band energies, 4 runs (2 atoms, 7×7×7 k-mesh): from 19 s (bands at 3 k-points) to 22 s (bands at 6 k-points) on 16 vCPUs, summing to 80 s."]}}